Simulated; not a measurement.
{"formula": "EuPd2Bi2", "space_group": "P4/nmm", "property": "magnetic ground state among collinear orders", "method": {"name": "r²SCAN+rVV10", "program": "dft", "known_error": "On compounds whose moments are Eu's in our tests, it told rightly whether a magnet has a net moment or is an antiferromagnet in 40 of 65, gave a net moment to 25 of the 51 antiferromagnets, and gave moments to all 6 that have no magnetic order. Its competing phases and elements may have used one too. Put on one zero, their energies agreed within 0.13 meV per atom in nine of ten, but about one magnetic run in fifty ended in another state."}, "notes": ["The moments are spins alone, and a site's is that within a sphere whose radius is about 0.4 of its atom's shortest bond.", "The values with spin–orbit coupling rest on a further run, with no atom moved and the spins started along c. All the others leave it out.", "A real form can lie above another if it is made at high pressure or temperature. DFT can also misrank two forms, as r²SCAN puts rutile above anatase, and hcp Co above bcc.", "r²SCAN can make the volume of a compound of divalent Eu 5% too small.", "r²SCAN puts europium's filled 4f states too high, which often closes a gap."], "caution": "Some of these results are doubtful; see the notes after them.", "values": {"magnetic_order": "antiferromagnetic", "kind_of_order_is_decided_in_this_method": true, "net_moment_μB_per_formula_unit": 0.0, "site_moments_μB": {"Eu": [6.89, -6.89]}, "with_spin_orbit": {"sizes_of_spin_moments_μB": {"Eu": 6.85}}, "without_it_on_the_same_k_points": {"sizes_of_spin_moments_μB": {"Eu": 6.89}}, "list_of_orders": [{"order": "the ground state's order (spins opposed in all of the Eu–Eu pairs at 4.77 Å, half at 6.10 Å and half at 6.65 Å)", "energy_meV_per_magnetic_atom": -8.0}, {"order": "spins opposed in half of the Eu–Eu pairs at 4.77 Å, half at 6.10 Å and half at 6.65 Å", "energy_meV_per_magnetic_atom": -7.4}, {"order": "spins opposed in none of the Eu–Eu pairs at 4.77 Å, all at 6.10 Å and all at 6.65 Å", "energy_meV_per_magnetic_atom": -6.3}, {"order": "spins opposed in none of the Eu–Eu pairs at 4.77 Å, none at 6.10 Å and all at 6.65 Å", "energy_meV_per_magnetic_atom": -5.8}, {"order": "parallel spins", "energy_meV_per_magnetic_atom": 0}]}, "structure": {"origin_choice": 2, "cell": {"a": 4.774, "c": 10.812}, "sites": [["Eu", "2c", 0.25, 0.25, 0.2351], ["Pd", "2a", 0.75, 0.25, 0], ["Pd", "2c", 0.25, 0.25, 0.6295], ["Bi", "2b", 0.75, 0.25, 0.5], ["Bi", "2c", 0.25, 0.25, 0.8745]], "relaxed_in": "r²SCAN+rVV10", "starting_structure": "a calculated one from the Materials Project"}, "ground_state": {"method": "r²SCAN+rVV10", "program": "dft", "energy_above_hull_meV_per_atom": 31}, "notes_on_the_results": {"notes": ["By their coarse meshes of k-points, the list's energies can be several meV off.", "Another structure of this formula, one built by analogy with a form of SrPd₂Bi₂, in space group P2_1/m, lies 6 meV per atom below the crystal.", "Spins are opposed in all of the Eu–Eu pairs at 4.77 Å and in half at 6.10 Å. The spins form alternating (110) layers, 3.4 Å apart.", "This is the lowest state found from six collinear starts. The list's distances and energies, per Eu, are from rougher runs with fewer k-points, on the structure relaxed from parallel spins. With the full k-points, and relaxed only where that promised a gain, this state lies 8.1 meV per Eu below parallel spins. Relaxing this order promised next to no gain, so its structure is the one to which the parallel start relaxed. The list leaves out further states, from −3.0 up.", "Spin–orbit coupling takes the ground state's density of states at the Fermi level from 0.53 to 0.77 per eV per atom. So large a change may come from a sharp peak, and is then unreliable.", "r²SCAN+rVV10 can choose the wrong magnetic order in a metal."]}}